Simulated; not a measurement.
{"material": "amorphous SiO₂/largely crystalline HfO₂ with an oxide layer of 75% La and 25% Lu", "family": "dipole layers between amorphous silica and largely crystalline hafnia", "design": {"dopant": "Lu", "codopant": "La", "share": 75}, "added_cations_1e14_per_cm2": {"La": 5.44, "Lu": 1.81}, "method": "Learned potentials made this structure. NEP89 quenched the two films, and PET-MAD relaxed them, and then, with every mass set to 25 u, melted the middle of the stack at 5000 K, held it at 3200 K for 4.5 ps, cooled it to 1400 K in 9 ps and then to 100 K, and relaxed it. r²SCAN at 500 eV (PAW, Γ point, dipole correction) then relaxed it for up to 12 steps, towards 0.12 eV/Å. Atoms tagged 0 stayed where the potentials put them, and those tagged 2 moved as one body. The undoped stacks' and crystalline oxides' values were calculated beforehand in the DFT code, with the same PAW files. A threshold shift is the vacuum step of a blank, which is the same stack with a layer of HfO₂, less this stack's.", "check_against_measurements": "This method missed its check: for six elements, differences between mean shifts were 0.32 V off, where 0.25 was allowed and predicting no change gives 0.44. That supports a large change's direction, and not its size. The other quantities are unchecked. No measured shift was compared for Lu.", "limits": "There is no silicon channel, gate metal or fixed charge, and the layer was put at the interface by hand. The potentials have no explicit long-range electrostatics. PET-MAD's energies favour large dipoles more than r²SCAN's do, so it probably exaggerates differences between layers. The slab's free faces can set its gap. The melt's height is fixed by an assumed volume for each oxide, which the added thickness mostly repeats.", "note": "This is one small glass. Its step scatters from glass to glass by 0.6 to 1.2 V, depending on the layer, so only the mean of many is a prediction. A state's shares are as the DFT code divides it among the atoms, and another division would give other shares.", "zero_of_the_shifts": "The blank only adds HfO₂ to HfO₂, which should shift nothing, yet its vacuum step lies 0.26 ± 0.05 V from that of the stack with no layer, for an unknown cause. So the zero of these shifts is unsure by about that much, and those from the blank were mostly more negative than the measured ones.", "threshold_shift_of_all_cells_V": {"mean": -0.518, "standard_error": 0.065, "cells": 128, "mean_from_the_stack_with_no_layer": -0.254}, "r2SCAN": {"vacuum_step_hafnia_less_silica_eV": 0.07, "slab_gap_eV": 3.471, "highest_filled_state_shares": {"O": 0.95, "Si": 0.0, "Hf": 0.05, "La": 0.0, "Lu": 0.0}, "lowest_empty_state_shares": {"O": 0.55, "Si": 0.42, "Hf": 0.0, "La": 0.02, "Lu": 0.01}, "threshold_shift_V": -1.299, "largest_force_left_eV_per_angstrom": 0.062, "dopants": {"La": {"effective_coordination_number": 5.01, "oxygen_bond_angstrom": 2.415, "share_of_its_oxygens_on_Si": 0.5, "share_of_its_oxygens_on_Hf": 0.57}, "Lu": {"effective_coordination_number": 4.85, "oxygen_bond_angstrom": 2.18, "share_of_its_oxygens_on_Si": 0.4, "share_of_its_oxygens_on_Hf": 0.5}}, "Si_O_Si_bridges": 39, "oxygens_on_one_Si": 17, "O_O_bonds": 0}, "structure_from_the_learned_potentials": {"cell_angstrom": [10.5, 10.5, 29.0], "elements": "O Si O O Si Si O O O O O Si O Si O Si O O Si O O O O Si Si O Si O Si O Si O O O Si Si O O Si O O O Si O Si O Si Si Si O O O Si Si O O O Si O O O O O O O Si O O O O O O O O O Hf Hf O O O O O O O O Hf O O O O O O O Hf O O O O O O Hf Hf O O O O Hf O Hf Hf O O O Hf Hf O O O O Hf O O O Hf O Hf O O O Hf Hf Hf O Hf O Hf O Hf Hf Hf Hf O O Hf O O La La O O O O La Lu La O Lu O O La La O O O", "tags": "10000011001001100010110110111100101010111001000100110000111000100000101021221112222212211222121221111221111112211112122111212222222222111122111111111111111111111111", "positions_angstrom": [[8.316, 9.435, 9.514], [5.124, 1.172, 6.069], [5.323, 3.706, 8.407], [8.865, 1.651, 5.772], [7.66, 2.62, 6.291], [10.136, 1.412, 6.742], [4.296, 7.767, 12.381], [3.36, 0.731, 10.246], [8.237, 4.099, 6.038], [4.528, 6.225, 8.413], [8.481, 4.78, 14.197], [8.641, 9.618, 7.899], [7.549, 8.554, 5.047], [6.012, 2.303, 11.804], [7.28, 1.747, 12.603], [0.167, 6.698, 8.433], [8.772, 8.165, 7.197], [3.753, 8.69, 8.874], [2.806, 10.005, 9.307], [9.89, 0.076, 7.62], [0.711, 3.833, 10.046], [5.319, 9.387, 14.288], [0.75, 8.021, 7.637], [9.854, 6.995, 11.494], [3.175, 1.368, 11.741], [2.434, 0.303, 7.933], [7.324, 8.53, 10.504], [8.344, 7.52, 11.266], [2.156, 4.191, 10.818], [3.239, 4.174, 9.657], [5.025, 7.752, 8.458], [9.002, 6.321, 5.228], [6.151, 1.942, 10.172], [10.246, 2.674, 7.771], [3.514, 5.34, 16.319], [6.013, 2.256, 8.604], [4.656, 1.501, 12.344], [3.163, 4.462, 7.01], [10.49, 2.604, 9.372], [2.24, 5.574, 11.597], [0.354, 8.036, 12.237], [3.552, 1.296, 5.689], [1.809, 5.321, 6.707], [5.711, 3.864, 12.114], [9.44, 5.14, 6.257], [1.423, 5.681, 8.26], [2.34, 0.419, 6.323], [9.947, 4.661, 13.529], [8.935, 7.883, 5.588], [7.305, 10.165, 7.174], [1.722, 9.293, 10.249], [5.56, 3.002, 18.321], [4.047, 4.688, 8.402], [1.264, 8.144, 6.088], [5.156, 1.198, 7.707], [0.493, 4.634, 5.987], [6.238, 7.832, 9.525], [5.658, 8.507, 13.008], [10.096, 1.393, 10.221], [9.471, 5.82, 7.734], [0.996, 1.225, 5.917], [10.416, 8.448, 5.184], [9.888, 5.526, 12.136], [2.024, 6.709, 5.841], [6.22, 2.295, 5.579], [6.49, 9.203, 6.126], [7.465, 2.416, 7.895], [5.609, 8.139, 6.982], [10.484, 6.94, 9.982], [2.268, 9.375, 5.8], [2.521, 2.919, 11.766], [5.518, 10.246, 5.392], [4.26, 4.997, 23.903], [5.538, 4.939, 20.338], [6.744, 10.246, 22.135], [8.219, 3.246, 23.522], [7.932, 6.639, 15.113], [6.324, 6.678, 18.465], [2.507, 10.479, 18.998], [1.494, 3.243, 22.136], [4.262, 8.495, 23.899], [6.741, 3.247, 22.14], [9.466, 3.255, 21.935], [4.262, 1.496, 23.9], [0.083, 3.251, 18.244], [5.629, 4.997, 22.43], [4.219, 10.248, 21.942], [7.321, 3.07, 16.614], [9.737, 7.531, 14.804], [1.494, 6.743, 22.138], [1.82, 1.491, 23.95], [9.514, 1.498, 23.888], [8.173, 1.475, 19.342], [0.381, 4.993, 22.421], [6.31, 5.578, 15.761], [7.074, 8.497, 23.951], [1.819, 4.991, 23.951], [0.162, 1.517, 20.259], [5.334, 8.495, 20.344], [5.067, 1.471, 20.316], [1.254, 1.514, 18.267], [0.384, 8.492, 22.419], [4.216, 6.748, 21.944], [10.269, 3.064, 13.35], [8.133, 8.932, 19.242], [0.049, 4.853, 20.304], [6.875, 1.442, 17.809], [1.944, 5.148, 16.824], [0.347, 6.498, 16.185], [0.384, 1.492, 22.418], [7.075, 1.495, 23.95], [4.377, 5.197, 17.705], [5.425, 10.454, 17.989], [9.372, 10.248, 19.824], [4.309, 3.389, 19.829], [1.82, 8.494, 23.95], [7.543, 8.343, 16.088], [6.743, 6.746, 22.14], [1.497, 10.244, 22.133], [1.472, 4.803, 18.863], [0.632, 5.127, 14.559], [3.032, 5.269, 19.95], [9.513, 4.998, 23.896], [9.314, 3.206, 19.81], [9.514, 8.494, 23.891], [8.22, 6.744, 23.523], [4.214, 3.251, 21.945], [9.467, 6.747, 21.934], [7.072, 4.996, 23.953], [2.965, 3.242, 23.529], [8.22, 10.244, 23.52], [5.631, 1.495, 22.428], [9.47, 10.247, 21.934], [2.966, 10.242, 23.526], [3.407, 8.05, 18.628], [6.494, 4.71, 17.601], [2.58, 2.923, 18.925], [4.631, 6.672, 19.629], [2.966, 6.742, 23.529], [5.632, 8.496, 22.428], [4.385, 10.161, 19.69], [9.03, 6.041, 16.852], [7.988, 4.474, 19.071], [1.441, 8.635, 18.506], [3.768, 6.743, 15.559], [7.938, 0.554, 16.413], [10.423, 10.488, 12.179], [5.331, 8.48, 16.424], [6.499, 9.207, 11.729], [0.275, 8.69, 20.211], [6.578, 7.218, 13.548], [0.907, 8.428, 16.575], [4.988, 5.428, 13.564], [9.419, 9.514, 15.973], [1.844, 2.79, 14.562], [10.479, 10.311, 18.086], [2.367, 7.678, 11.506], [1.513, 1.616, 16.343], [3.719, 4.162, 15.182], [8.715, 6.774, 19.411], [8.238, 2.162, 14.607], [0.663, 6.672, 18.41], [2.108, 0.647, 12.715], [9.72, 0.225, 14.24]]}, "structure_after_r2SCAN": {"cell_angstrom": [10.5, 10.5, 29.0], "elements": "O Si O O Si Si O O O O O Si O Si O Si O O Si O O O O Si Si O Si O Si O Si O O O Si Si O O Si O O O Si O Si O Si Si Si O O O Si Si O O O Si O O O O O O O Si O O O O O O O O O Hf Hf O O O O O O O O Hf O O O O O O O Hf O O O O O O Hf Hf O O O O Hf O Hf Hf O O O Hf Hf O O O O Hf O O O Hf O Hf O O O Hf Hf Hf O Hf O Hf O Hf Hf Hf Hf O O Hf O O La La O O O O La Lu La O Lu O O La La O O O", "tags": "10000011001001100010110110111100101010111001000100110000111000100000101021221112222212211222121221111221111112211112122111212222222222111122111111111111111111111111", "positions_angstrom": [[8.296, 9.46, 9.506], [5.124, 1.172, 6.069], [5.323, 3.706, 8.407], [8.865, 1.651, 5.772], [7.66, 2.62, 6.291], [10.136, 1.412, 6.742], [4.142, 7.745, 12.064], [3.338, 0.678, 10.233], [8.237, 4.099, 6.038], [4.528, 6.225, 8.413], [8.247, 4.549, 13.886], [8.641, 9.618, 7.899], [7.549, 8.554, 5.047], [5.918, 2.223, 11.745], [7.208, 1.696, 12.503], [0.167, 6.698, 8.433], [8.772, 8.165, 7.197], [3.753, 8.69, 8.874], [2.778, 9.983, 9.289], [9.89, 0.076, 7.62], [0.705, 3.788, 10.032], [5.064, 9.216, 14.097], [0.75, 8.021, 7.637], [9.774, 6.948, 11.475], [3.126, 1.282, 11.73], [2.434, 0.303, 7.933], [7.283, 8.551, 10.472], [8.318, 7.583, 11.247], [2.141, 4.123, 10.799], [3.219, 4.166, 9.636], [5.025, 7.752, 8.458], [9.002, 6.321, 5.228], [6.1, 1.843, 10.131], [10.246, 2.674, 7.771], [3.043, 5.167, 15.983], [6.013, 2.256, 8.604], [4.603, 1.386, 12.332], [3.163, 4.462, 7.01], [10.417, 2.6, 9.375], [2.223, 5.485, 11.614], [0.306, 7.942, 12.223], [3.552, 1.296, 5.689], [1.809, 5.321, 6.707], [5.544, 3.776, 11.949], [9.44, 5.14, 6.257], [1.423, 5.681, 8.26], [2.34, 0.419, 6.323], [9.712, 4.457, 13.218], [8.935, 7.883, 5.588], [7.305, 10.165, 7.174], [1.614, 9.297, 10.139], [4.934, 2.763, 17.874], [4.047, 4.688, 8.402], [1.264, 8.144, 6.088], [5.156, 1.198, 7.707], [0.493, 4.634, 5.987], [6.267, 7.797, 9.474], [5.47, 8.407, 12.801], [9.941, 1.39, 10.169], [9.471, 5.82, 7.734], [0.996, 1.225, 5.917], [10.416, 8.448, 5.184], [9.7, 5.404, 11.877], [2.024, 6.709, 5.841], [6.22, 2.295, 5.579], [6.49, 9.203, 6.126], [7.465, 2.416, 7.895], [5.609, 8.139, 6.982], [10.48, 6.961, 9.972], [2.268, 9.375, 5.8], [2.514, 2.847, 11.72], [5.518, 10.246, 5.392], [3.634, 4.743, 23.496], [4.96, 4.668, 19.921], [6.118, 9.992, 21.728], [7.593, 2.992, 23.115], [7.592, 6.374, 14.801], [5.811, 6.463, 18.119], [1.922, 10.264, 18.667], [0.868, 2.989, 21.73], [3.636, 8.241, 23.493], [6.115, 2.993, 21.733], [8.84, 3.0, 21.528], [3.636, 1.242, 23.493], [-0.513, 3.006, 17.86], [5.003, 4.743, 22.023], [3.593, 9.994, 21.536], [6.821, 2.853, 16.316], [9.35, 7.3, 14.422], [0.868, 6.488, 21.732], [1.194, 1.237, 23.543], [8.888, 1.244, 23.482], [7.559, 1.251, 18.988], [-0.246, 4.739, 22.015], [5.897, 5.405, 15.434], [6.448, 8.243, 23.544], [1.193, 4.736, 23.545], [-0.446, 1.275, 19.86], [4.778, 8.25, 19.954], [4.497, 1.219, 19.905], [0.662, 1.272, 17.938], [-0.242, 8.238, 22.012], [3.589, 6.494, 21.537], [10.088, 2.881, 13.015], [7.517, 8.715, 18.834], [-0.546, 4.618, 19.899], [6.288, 1.204, 17.443], [1.496, 4.854, 16.471], [0.0, 6.32, 15.81], [-0.242, 1.238, 22.012], [6.448, 1.241, 23.543], [3.88, 5.082, 17.373], [4.846, 10.214, 17.602], [8.752, 10.012, 19.43], [3.724, 3.122, 19.432], [1.194, 8.24, 23.543], [7.206, 8.04, 15.832], [6.117, 6.492, 21.733], [0.87, 9.989, 21.726], [0.902, 4.548, 18.487], [0.379, 4.964, 14.227], [2.463, 5.002, 19.553], [8.886, 4.744, 23.489], [8.714, 2.974, 19.415], [8.888, 8.24, 23.484], [7.594, 6.49, 23.116], [3.588, 2.997, 21.538], [8.841, 6.493, 21.527], [6.446, 4.742, 23.546], [2.339, 2.988, 23.122], [7.594, 9.99, 23.113], [5.005, 1.241, 22.021], [8.844, 9.992, 21.527], [2.34, 9.988, 23.119], [2.876, 7.867, 18.302], [5.934, 4.474, 17.267], [2.005, 2.682, 18.514], [4.072, 6.425, 19.263], [2.34, 6.488, 23.122], [5.006, 8.242, 22.021], [3.806, 9.894, 19.302], [8.719, 5.775, 16.481], [7.42, 4.274, 18.698], [0.908, 8.429, 18.17], [3.244, 6.571, 15.222], [7.471, 0.32, 16.144], [10.267, 10.425, 12.06], [4.99, 8.203, 16.203], [6.389, 9.213, 11.643], [-0.356, 8.431, 19.812], [6.306, 7.044, 13.24], [0.476, 8.259, 16.23], [4.592, 5.325, 13.257], [8.983, 9.292, 15.683], [1.569, 2.604, 14.375], [9.904, 10.058, 17.718], [2.212, 7.615, 11.32], [0.892, 1.373, 16.014], [3.408, 3.986, 14.903], [8.208, 6.563, 18.991], [8.073, 2.03, 14.527], [0.242, 6.454, 18.023], [1.999, 0.587, 12.642], [9.399, 0.032, 14.014]]}, "run_times": ["melt and quench of 2 cells with the learned potential PET-MAD, 64 runs (164 atoms): 2,238 to 6,788 s each on 4 vCPUs (AMD EPYC, Intel Xeon).", "r²SCAN relaxation, 128 runs (164 atoms): 142 to 1,430 s each on 16 vCPUs (AMD EPYC, Intel Xeon).", "HSE06 single point, 4 runs (164 atoms): 454 to 847 s each on 16 vCPUs (AMD EPYC, Intel Xeon)."]}